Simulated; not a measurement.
{"formula": "Ba3VO6", "space_group": "Cmc2_1", "property": "effective masses", "method": {"name": "r²SCAN without spin–orbit coupling or phonons, as the bare bands' conductivity masses, averaged over each edge's carriers at 300 K", "program": "The DFT code and BoltzTraP2 26.3.1", "known_error": "We have no test on magnets or on bands as narrow as its holes', whose masses depend strongly on the functional, and whose real carriers often hop as small polarons."}, "notes": ["A carrier's mass is the harmonic mean over directions.", "The distance to the next band is the least at one k-point, among the states within 0.1 eV of the edge.", "A density-of-states mass is that of one band with both spins which would hold as many carriers.", "The moments are held in their order, which a real crystal may have lost at 300 K. Another order, even of nearly the same energy, can halve or double a heavy mass.", "Values are capped at 50 mₑ. A heavier mass is only rough, and the interpolation's noise can make it far too light.", "Coordinates of k are in the reciprocal axes of the conventional cell.", "The remaining notes are on the crystal's structure and ground state.", "Where the moments lie on non-metals, the gap in r²SCAN can be far narrower than a hybrid functional's.", "r²SCAN can choose the wrong magnetic order, or give one to a crystal that really has none."], "caution": "Some of these results are doubtful; see the notes after them.", "structure": {"cell": {"a": 10.477, "b": 13.16, "c": 5.738}, "sites": [["Ba", "4a", 0, 0.107, 0], ["Ba", "8b", 0.1944, 0.3898, 0.0291], ["V", "4a", 0, 0.3044, 0.5707], ["O", "4a", 0, 0.295, 0.2711], ["O", "4a", 0, 0.4274, 0.6685], ["O", "8b", 0.1314, 0.2468, 0.6913], ["O", "8b", 0.1617, 0.0075, 0.267]], "relaxed_in": "r²SCAN", "starting_structure": "a calculated one from the Alexandria database"}, "values": {"electron_mass_mₑ": 0.98, "electron_masses_by_direction_mₑ": {"along c": 0.34, "along a": 22, "along b": 24}, "electron_density_of_states_mass_mₑ": 1.9, "effective_density_of_conduction_states_at_300_K_per_cm3": 6.4e+19, "conduction_bottom_at": "zone-boundary point k = (0, 0, 0.5)", "distance_to_the_next_conduction_band_of_its_spin_eV": 0.06, "distance_to_the_conduction_bottom_of_the_other_spin_eV": 2.74, "hole_mass_mₑ": 4.4, "hole_masses_by_direction_mₑ": {"along c": 1.5, "along a": "over 50", "along b": "over 50"}, "hole_density_of_states_mass_mₑ": 5.4, "effective_density_of_valence_states_at_300_K_per_cm3": 3.2e+20, "valence_top_at": "zone-boundary point k = (0, 0, 0.5)", "distance_to_the_next_valence_band_of_its_spin_eV": 0.08, "distance_to_the_valence_top_of_the_other_spin_eV": 0.46}, "ground_state": {"method": "r²SCAN", "program": "dft", "energy_above_hull_meV_per_atom": 99, "magnetic_order": "ferromagnetic", "kind_of_order_is_decided_in_this_method": false}, "notes_on_the_results": {"notes": ["Holes, whose edge lies at the zone-boundary point k = (0, 0, 0.5): 1.49 mₑ along c, 110 along a and 210 along b, with a harmonic mean of 4.38. Their density-of-states mass, that of one band with both spins which would hold as many carriers as all their valleys do, is 5.42 mₑ. At the edge's own wavevector, the next band of its spin lies 0.13 eV lower. Among the states within 0.1 eV of the edge, that vertical distance falls to about 0.08 eV. The other spin's edge lies about 0.46 eV lower.", "The gap of these bands, 0.59 eV, is well under HSE06's, 1.12, so their edges may be other states than the real ones, or have other shapes.", "The remaining notes are on the crystal's structure and ground state.", "The magnetic order is undecided, since the lowest states are too close to rank with confidence.", "A distortion to a lower symmetry strains the crystal by up to 0.4% and shifts atoms by up to 0.10 Å, which is averaged out in the structure that is given."]}, "run_times": {"this_property": ["r²SCAN single point with band energies, 6 runs (20 atoms, 120 k-points, spin-polarised): from 49 s (bands at 1 k-point) to 2.0 min (bands at 320 k-points) on 16 vCPUs (AMD EPYC), summing to 9.3 min.", "BoltzTraP2, band interpolation and Boltzmann transport (20 atoms, 9 bands, 584 irreducible k-points): 7 s on 4 vCPUs (AMD EPYC).", "Together these used 2.5 vCPU-hours."]}}